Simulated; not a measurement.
{"formula": "InTe", "space_group": "P-6m2", "property": "lattice thermal conductivity", "of": {"temperature_K": 600}, "method": {"name": "the phonons' Boltzmann equation with three-phonon, four-phonon and isotope scattering, and wave-like tunnelling between branches, on forces from r²SCAN+rVV10", "program": "The DFT code, phono3py 4.13 and FourPhonon 1.3, with our own scripts for the force constants", "known_error": "In our test of r²SCAN+rVV10 near 300 K on 14 crystals of layers or chains, and none of molecules, it was typically a factor of 1.4 from the measured value, and mostly too high."}, "notes": ["The conductivity is a mean over directions, for the perfect lattice as it is at 0 K, whether or not that survives to this temperature.", "The force constants were fitted to the forces in 108 randomly displaced supercells, with Born charges found by perturbation theory with r²SCAN.", "Across weak bonds the value is the least sure: in three layered crystals, other random supercells moved it by 11 to 24%, and the ratio of the best direction to the worst by up to 37%.", "The strongest bonds set the cubic forces' share, which says little of a loosely held atom.", "The carriers' medians are weighted by the heat that each mode carries, and that of the free path needn't be the product of the other two. These medians follow whichever modes still carry the heat, so more scattering can raise them.", "The carriers' speed along a direction is only its part that way, and the figures that name no direction are of the mean.", "Branches are counted from the lowest at each wavevector.", "The phonons' mesh has 1,445 wavevectors, and a listed mode's share of the heat is that of all its equivalent wavevectors together. The modes nearest Γ also stand for the longer waves that the mesh misses, so their shares, and those of the lowest frequencies, depend on the mesh. The four-phonon rates are sampled at random, so the lifetime and share of a mode that is scattered mostly that way can be far off.", "Tunnelling between branches is in the conductivity, and is left out of the shares of the heat and of the medians.", "An element's sites are numbered in the order in which the structure lists them.", "Wavevectors q are in the reciprocal axes of the conventional cell.", "The values leave out spin–orbit coupling.", "The remaining notes are on the crystal's structure and ground state.", "Without spin–orbit coupling, a narrow gap in r²SCAN+rVV10 of a compound of Sb, Te, Hg or Tl can be too wide as well as too narrow."], "structure": {"cell": {"a": 4.312, "c": 17.774}, "sites": [["In", "2g", 0, 0, 0.0782], ["In", "2h", "1/3", "2/3", 0.4218], ["Te", "2g", 0, 0, 0.3443], ["Te", "2i", "2/3", "1/3", 0.1558]], "relaxed_in": "r²SCAN+rVV10", "starting_structure": "a guess, made by putting other elements into another crystal's structure, and relaxing or resizing it with learned potentials"}, "values": {"conductivity_W_per_m_K": 2.2, "conductivity_by_axis_W_per_m_K": {"a": 3.0, "b": 3.0, "c": 0.54}, "isotopically_pure_conductivity_W_per_m_K": 2.2, "conductivity_in_100_nm_grains_W_per_m_K": 1.5, "conductivity_by_axis_within_one_100_nm_grain_W_per_m_K": {"a": 2.0, "b": 2.0, "c": 0.36}, "frequency_below_which_heat_is_carried_in_100_nm_grains_cm-1": {"50%": 35, "90%": 62}, "percent_of_heat_by_the_lowest_three_branches_in_100_nm_grains": 40, "lattice_thermal_diffusivity_mm2_per_s": 1.9, "isochoric_heat_capacity_MJ_per_m3_K": 1.15, "heat_carriers": {"median_free_path_nm": 38, "median_speed_km_per_s": 1.4, "median_lifetime_ps": 21, "percent_of_heat_capacity_that_carries_half_the_heat": 2.0}, "heat_carriers_along_the_best_direction": {"median_speed_km_per_s": 1.2, "median_lifetime_ps": 21, "percent_of_heat_capacity_that_carries_half_the_heat": 1.3}, "heat_carriers_along_the_worst_direction": {"median_speed_km_per_s": 0.71, "median_lifetime_ps": 32, "percent_of_heat_capacity_that_carries_half_the_heat": 0.32}, "frequency_below_which_heat_is_carried_cm-1": {"50%": 31, "90%": 58}, "percent_of_heat_by_frequency_cm-1": {"0 to 10": 9, "10 to 20": 19, "20 to 30": 18, "30 to 40": 26, "40 to 50": 10, "50 to 60": 10, "60 to 70": 5, "over 70": 3}, "percent_of_heat_by_branch": {"1": 12, "2": 18, "3": 21, "4": 9, "5": 14, "6": 8, "7 to 24": 20}, "modes_that_carry_the_most_heat": [{"branch": 2, "at": "q = (1/17, 0, 0)", "equivalent_wavevectors": 6, "frequency_cm-1": 9, "speed_km_per_s": 1.7, "lifetime_ps": 290, "percent_of_heat": 4.8}, {"branch": 3, "at": "q = (1/17, 0, 0)", "equivalent_wavevectors": 6, "frequency_cm-1": 17, "speed_km_per_s": 3.0, "lifetime_ps": 80, "percent_of_heat": 4.2}, {"branch": 3, "at": "q = (1/17, 0, 1/5)", "equivalent_wavevectors": 12, "frequency_cm-1": 18, "speed_km_per_s": 2.9, "lifetime_ps": 38, "percent_of_heat": 3.0}, {"branch": 2, "at": "q = (1/17, 0, 1/5)", "equivalent_wavevectors": 12, "frequency_cm-1": 10, "speed_km_per_s": 1.6, "lifetime_ps": 87, "percent_of_heat": 2.3}, {"branch": 5, "at": "q = (1/17, 1/17, 1/5)", "equivalent_wavevectors": 12, "frequency_cm-1": 28, "speed_km_per_s": 2.5, "lifetime_ps": 41, "percent_of_heat": 1.9}, {"branch": 1, "at": "q = (1/17, 0, 1/5)", "equivalent_wavevectors": 12, "frequency_cm-1": 9, "speed_km_per_s": 1.5, "lifetime_ps": 79, "percent_of_heat": 1.6}, {"branch": 3, "at": "q = (2/17, 1/17, 2/5)", "equivalent_wavevectors": 24, "frequency_cm-1": 26, "speed_km_per_s": 1.6, "lifetime_ps": 41, "percent_of_heat": 1.4}, {"branch": 3, "at": "q = (3/17, 1/17, 1/5)", "equivalent_wavevectors": 24, "frequency_cm-1": 31, "speed_km_per_s": 1.5, "lifetime_ps": 46, "percent_of_heat": 1.3}], "heat_capacity_weighted_anharmonic_linewidth_percent_of_frequency": 2.8, "that_linewidth_without_four_phonon_scattering_percent": 1.7, "cubic_forces_at_classical_thermal_displacements_percent_of_harmonic": 28, "four_phonon_percent_of_heat_carrying_phonons_scattering": 28, "tunnelling_percent_of_conductivity": 2}, "ground_state": {"method": "r²SCAN+rVV10", "program": "dft", "energy_above_hull_meV_per_atom": 0, "magnetic_order": "none"}, "notes_on_the_results": {"notes": ["The conductivity would be 50% higher without four-phonon scattering, and 8% lower in the relaxation-time approximation.", "Our own correction for the longest sound waves, which phono3py's mesh samples poorly, gives 8% of the conductivity.", "The grains' walls are taken to scatter every phonon. The conductivity in grains includes 0.05 W/(m K) of tunnelling, which was calculated again with the walls' scattering added to the modes' widths. The values by axis within one grain include tunnelling.", "By the fitted force constants, the lowest optical mode at Γ is 17 cm⁻¹, moving the atoms mostly perpendicular to c, with 51% of its kinetic energy on Te (26% on Te2 and 25% on Te1) and 49% on In (25% on In2 and 24% on In1); and the lowest mode of the waves that double the cell, at A, is 11 cm⁻¹, moving the atoms mostly perpendicular to c, with 52% of its kinetic energy on Te (51% on Te1) and 48% on In (47% on In2). Under 40 cm⁻¹ the fit can be off by tens of cm⁻¹, and can hide a weak instability. A mode can be low because its atoms are heavy, so these shares needn't show which atom is held most loosely.", "A separate calculation of its harmonic spectrum, by frozen waves, found no imaginary mode at its own wavevectors."]}, "run_times": {"this_property": ["Drawing of randomly displaced supercells: 1 s on 4 vCPUs (AMD EPYC).", "r²SCAN+rVV10 single point, 88 runs: from 8 s (24 atoms, 9 k-points) to 43 s (40 atoms, 24 k-points) on 16 vCPUs (AMD EPYC), summing to 18 min.", "r²SCAN+rVV10 single point, 24 runs: from 18 s (32 atoms, 4 k-points) to 27 s (24 atoms, 8 k-points) on 4 vCPUs (AMD EPYC), summing to 9.6 min.", "r²SCAN DFPT permittivity and Born charges with their ground state (8 atoms, 243 k-points, further k-points of its own for the field's response): 46 s on 16 vCPUs (AMD EPYC).", "phono3py and FourPhonon, phonon Boltzmann transport with three-phonon scattering and randomly sampled four-phonon processes, after a fit of force constants to given forces (8 atoms, 1,445 three-phonon q-points): 4.9 min on 16 vCPUs (AMD EPYC).", "Together these used 7.0 vCPU-hours."]}}